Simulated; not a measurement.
{"formula": "C11H16N2O5S", "space_group": "P-1", "property": "spin–orbit splittings at the band edges", "method": {"name": "r²SCAN with spin–orbit coupling", "program": "dft", "known_error": "In our tests on 11 semiconductors with no atom heavier than tellurium, r²SCAN's split-off energies were typically 5% under the measured ones (in Carrier and Wei, arXiv:cond-mat/0403409), while its gaps are usually too narrow, and its spin splittings have had only one test against measurement (Sakano et al., arXiv:1205.3005)."}, "notes": ["The bands, and so the gap, were made self-consistent with spin–orbit coupling, with no atom moved.", "The crystal has an inversion, which with time reversal keeps every level twofold, so no band's spins are split.", "Coordinates of k are in the reciprocal axes of the conventional cell.", "The remaining notes are on the crystal's structure and ground state.", "In a crystal of molecules, the gap in r²SCAN+rVV10 was typically 35 to 45% narrower than by G₀W₀ in our tests."], "values": {"r²SCAN_gap_without_the_coupling_eV": 2.14, "r²SCAN_gap_with_the_coupling_eV": 2.15, "valence_top_at": "near k = (0.04, 0.42, −0.21)", "conduction_bottom_at": "zone-boundary point k = (0.5, 0.5, 0.5)", "valence_spin_splitting_meV": 0, "valence_spin_splitting_coefficient_α_eV_Å": 0, "conduction_spin_splitting_meV": 0, "conduction_spin_splitting_coefficient_α_eV_Å": 0}, "structure": {"cell": {"a": 7.03, "b": 10.074, "c": 10.265, "alpha": 66.03, "beta": 76.12, "gamma": 73}, "sites": [["C", "2i", 0.0307, 0.1888, 0.3525], ["C", "2i", 0.1954, 0.379, 0.7485], ["C", "2i", 0.2259, 0.2383, 0.8782], ["C", "2i", 0.2371, 0.8555, 0.9207], ["C", "2i", 0.2471, 0.9681, 0.964], ["C", "2i", 0.2442, 0.5914, 0.9639], ["C", "2i", 0.2553, 0.7083, 0.0154], ["C", "2i", 0.2736, 0.9324, 0.1059], ["C", "2i", 0.2791, 0.6719, 0.1573], ["C", "2i", 0.2866, 0.7855, 0.198], ["C", "2i", 0.4132, 0.1756, 0.3636], ["H", "2i", 0.0694, 0.2497, 0.2383], ["H", "2i", 0.0737, 0.069, 0.3763], ["H", "2i", 0.0675, 0.4588, 0.7783], ["H", "2i", 0.1287, 0.7768, 0.6124], ["H", "2i", 0.1001, 0.6239, 0.9233], ["H", "2i", 0.168, 0.3631, 0.6563], ["H", "2i", 0.2019, 0.1236, 0.7614], ["H", "2i", 0.2128, 0.8856, 0.8106], ["H", "2i", 0.2627, 0.378, 0.0357], ["H", "2i", 0.2813, 0.0159, 0.1432], ["H", "2i", 0.2893, 0.5592, 0.234], ["H", "2i", 0.3268, 0.4277, 0.7173], ["H", "2i", 0.3644, 0.5885, 0.8734], ["H", "2i", 0.4226, 0.2522, 0.2519], ["H", "2i", 0.4352, 0.0614, 0.3705], ["H", "2i", 0.4792, 0.8153, 0.5813], ["O", "2i", 0.1463, 0.1222, 0.6019], ["O", "2i", 0.2496, 0.2394, 0.9935], ["O", "2i", 0.262, 0.4515, 0.0767], ["O", "2i", 0.2869, 0.6266, 0.4357], ["O", "2i", 0.3524, 0.8421, 0.3773], ["N", "2i", 0.2256, 0.1123, 0.8609], ["N", "2i", 0.3098, 0.7487, 0.347], ["S", "2i", 0.1673, 0.2343, 0.4495]], "relaxed_in": "r²SCAN+rVV10", "starting_structure": "a measured one from the Crystallography Open Database"}, "ground_state": {"method": "r²SCAN+rVV10", "program": "dft", "energy_above_hull_meV_per_atom": 276, "magnetic_order": "none"}, "notes_on_the_results": {"notes": ["Without the coupling, neither edge is a threefold level that lies clear of the other bands, so no split-off energy is given.", "The remaining notes are on the crystal's structure and ground state.", "Its volume ends 5% smaller than in the measured structure from which it began. The calculation leaves out thermal and zero-point expansion."]}, "run_times": {"this_property": ["r²SCAN single point, 2 runs (70 atoms): 14 s (18 k-points) and 28 s (72 k-points) on 16 vCPUs (Intel Xeon).", "r²SCAN single point with band energies, 3 runs (70 atoms, 18 k-points): from 16 s (bands at 15 k-points) to 47 s (bands at 66 k-points) on 16 vCPUs, summing to 81 s.", "r²SCAN+SOC single point with band energies (70 atoms, 18 k-points, with a search for the band edges over many further k-points): 20 s on 16 vCPUs (AMD EPYC).", "Together these used 38 vCPU-minutes."]}}